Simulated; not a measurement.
{"formula": "EuGd(PO4)2", "space_group": "I-4m2", "property": "band gap", "method": {"name": "HSE06, without phonons or spin–orbit coupling", "program": "dft", "known_error": "We have no test on trivalent europium, whose empty 4f level may set the gap, and in our tests on three chalcogenides of divalent europium, whose gaps start from 4f levels, HSE06 was 1 to 1.5 eV narrower than the measured gap."}, "notes": ["The least direct gap is taken within one spin.", "HSE06 with spin–orbit coupling isn't set up here for magnets.", "Spin–orbit coupling, which is left out, splits a partly filled f shell, and may change this gap markedly.", "Coordinates of k are in the reciprocal axes of the conventional cell.", "The remaining notes are on the crystal's structure and ground state.", "r²SCAN puts Eu's filled 4f levels too high, which narrows the gap of a compound of divalent Eu or closes it, and its volume can be 5% too small. It also binds trivalent Eu too weakly, by about 0.6 eV for each Eu atom beyond its usual error, in our test against measurement.", "r²SCAN can choose the wrong magnetic order, or give one to a crystal that really has none."], "caution": "The crystal's structure or ground state is in some doubt; see the notes after the results.", "structure": {"cell": {"a": 7.013, "c": 6.115}, "sites": [["Eu", "2a", 0, 0, 0], ["Gd", "2c", 0, 0.5, 0.25], ["P", "2b", 0, 0, 0.5], ["P", "2d", 0, 0.5, 0.75], ["O", "8i", 0.1731, 0, 0.6557], ["O", "8i", 0.3277, 0, 0.0934]], "relaxed_in": "r²SCAN", "starting_structure": "a calculated one, made by putting other elements into a structure from the Materials Project or the Crystallography Open Database and relaxing it with the learned potential PET-OMat"}, "values": {"band_gap_eV": 3.36, "gap_type": "indirect", "valence_top_at": "Γ", "conduction_bottom_at": "zone-boundary point k = (0.5, 0, 0.5)", "least_direct_gap_eV": 3.39, "least_direct_gap_at": "Γ", "band_gap_with_spin_orbit_eV": null}, "ground_state": {"method": "r²SCAN", "program": "dft", "energy_above_hull_meV_per_atom": 3, "band_gap_eV": 0.65, "magnetic_order": "ferromagnetic", "kind_of_order_is_decided_in_this_method": false}, "notes_on_the_results": {"notes": ["Both edges belong to the majority spin.", "The remaining notes are on the crystal's structure and ground state.", "Its Eu has a moment of about 6 μB, which marks it as trivalent, or nearly so. The real trivalent ion has no moment in its ground state, since its orbital moment, which is left out here, cancels its spin. r²SCAN also puts its one empty majority-spin 4f level at or just above the Fermi level, which closes any real gap or makes it far too narrow.", "The magnetic order is undecided, since the lowest states are too close to rank with confidence.", "A distortion to a lower symmetry shifts atoms by up to 0.02 Å, which is averaged out in the structure that is given."]}, "run_times": {"this_property": ["HSE06 single point with band energies (12 atoms, 45 k-points, bands at 8 k-points, spin-polarised): 36 s on 16 vCPUs (Intel Xeon)."]}}